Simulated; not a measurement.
{"formula": "NbAlB4", "space_group": "P6/mmm", "property": "Bader charges", "method": {"name": "r²SCAN, with Bader's analysis of the density", "program": "our DFT code", "known_error": "In our tests on over 100 crystals, our DFT code's and VASP's mean charges of an element differed by 0.01 e in the median, and by about 0.3 e at most, in perchlorates, where our DFT code's match a calculation with all the electrons."}, "notes": ["A Bader charge is not an oxidation state: in a salt it's usually smaller, and in an alloy it also counts how the atoms share the space.", "Our own script averages the atoms' charges, and gives any maximum of the density on a bond between two like atoms of a non-metal or metalloid to those atoms.", "Electrons between the atoms, as in an electride, count as an atom's unless the density has a maximum there."], "values": {"mean_charges_e": {"Nb": 1.31, "Al": 2.35, "B": -0.92}, "mean_basin_volumes_Å3": {"Nb": 11.9, "Al": 4.2, "B": 9.3}}, "structure": {"cell": {"a": 2.999, "c": 6.824}, "sites": [["Nb", "1a", 0, 0, 0], ["Al", "1b", 0, 0, 0.5], ["B", "4h", "1/3", "2/3", 0.2621]], "relaxed_in": "r²SCAN", "starting_structure": "a calculated one, made by putting other elements into a structure from the Materials Project or the Crystallography Open Database and relaxing it with the learned potential PET-OMat"}, "ground_state": {"method": "r²SCAN", "program": "our DFT code", "energy_above_hull_meV_per_atom": 22, "magnetic_order": "none"}, "run_times": {"this_property": ["Our DFT code, r²SCAN single point with Bader charges (6 atoms, 2,312 k-points): 12 s on 4 vCPUs (AMD EPYC)."]}}